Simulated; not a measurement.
{"formula": "GaSn2", "space_group": "C2/m", "property": "Bader charges", "method": {"name": "r²SCAN, with Bader's analysis of the density", "program": "our DFT code", "known_error": "In our tests on over 100 crystals, our DFT code's and VASP's mean charges of an element differed by 0.01 e in the median, and by about 0.3 e at most, in perchlorates, where our DFT code's match a calculation with all the electrons."}, "notes": ["A Bader charge is not an oxidation state: in a salt it's usually smaller, and in an alloy it also counts how the atoms share the space.", "Our own script averages the atoms' charges, and gives any maximum of the density on a bond between two like atoms of a non-metal or metalloid to those atoms.", "Electrons between the atoms, as in an electride, count as an atom's unless the density has a maximum there.", "The values leave out spin–orbit coupling.", "The remaining notes are on the crystal's structure and ground state.", "r²SCAN puts grey tin, the reference for Sn, about 0.1 eV per atom too far below white tin, the metal (against the real difference in Mehl et al., arXiv:2010.07168). So a metal's formation energy can be about 0.1 eV too high for each Sn atom, as our fit to measured intermetallics also finds, with a wide scatter. That changes its energy above the hull only where elemental Sn is a competing phase."], "caution": "The crystal's structure or ground state is in some doubt; see the notes after the results.", "values": {"mean_charges_e": {"Ga": -0.06, "Sn": 0.03}, "mean_basin_volumes_Å3": {"Ga": 20.4, "Sn": 26.9}}, "structure": {"cell": {"a": 5.426, "b": 4.287, "c": 6.941, "beta": 113.06}, "sites": [["Ga", "2a", 0, 0, 0], ["Sn", "4i", 0.2754, 0, 0.6937]], "relaxed_in": "r²SCAN", "starting_structure": "a calculated one from the Alexandria database"}, "ground_state": {"method": "r²SCAN", "program": "our DFT code", "energy_above_hull_meV_per_atom": 214, "magnetic_order": "none"}, "notes_on_the_results": {"notes": ["The remaining notes are on the crystal's structure and ground state.", "The crystal's relaxation moved far from the starting structure.", "Started from a learned potential's guess instead, DFT relaxes the crystal into another form, with space group P-3m1 and 25.05 Å³ per atom, which is 65 meV per atom lower, and which the energy above the hull doesn't count."]}, "run_times": {"this_property": ["Our DFT code, r²SCAN single point with Bader charges (3 atoms, 2,880 k-points): 38 s on 4 vCPUs (AMD EPYC)."]}}